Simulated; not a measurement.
{"formula": "CaSc3(BO3)4", "space_group": "R32", "property": "surface energy and work function", "of": {"face": "(1 0 -1 1)", "terminations": ["half a plane of O, with O at 0.08 Å and Sc at 0.54 Å beneath it as cut", "half a plane of O, with O at 0.91 Å and O at 1.56 Å beneath it as cut"]}, "method": {"name": "r²SCAN on a slab", "program": "dft", "known_error": "In our r²SCAN tests on four faces of Fe and Ni, work functions were 0.25 to 1.0 eV too low, and Fe's mean surface energy matched measurement; other magnets' are untested."}, "notes": ["The slab was started in the crystal's magnetic order, and no other was tried at the face.", "The surface stress is rough: in our test on one face of a metal, it went from 0.8 to 1.9 N/m with the mesh and the thickness.", "The cut leaves half of one plane on each side, and a face that ends in a whole plane can have very different values.", "The cut breaks 7.9 Sc–O (2.05 to 2.13 Å), 2.6 Ca–O (2.46 Å) and 1.3 B–O (1.37 Å) bonds per nm², for the two new faces together.", "The slab's two sides differ, so its energy and stress are their means, and any pair of numbers is in the order of the terminations.", "The slab is bare and stoichiometric. A learned potential (PET-OMat) chose its cut and starting positions, from which r²SCAN relaxed it, with its middle held. A reconstruction may have been missed, and no other thickness was tried.", "The remaining notes are on the crystal's structure and ground state.", "Without a U, r²SCAN can turn an insulating oxide or halide with moments into a metal.", "r²SCAN can give a metal moments that are too large, or that the real one lacks, and can choose the wrong order."], "caution": "Some of these results are doubtful; see the notes after them.", "values": {"mean_surface_energy_J_per_m2": 0.64, "work_function_eV": null, "mean_tensile_surface_stress_averaged_over_directions_N_per_m": 1.6, "outer_atoms_move_out_from_slab_middle_A": [{"O": 0.15}, {"O": -0.18}]}, "structure": {"cell": {"a": 9.787, "c": 7.964}, "sites": [["Ca", "3a", 0, 0, 0], ["Sc", "9d", 0.5478, 0, 0], ["B", "3b", 0, 0, 0.5], ["B", "9e", 0.4501, 0, 0.5], ["O", "9e", 0.5906, 0, 0.5], ["O", "9e", 0.86, 0, 0.5], ["O", "18f", 0.0199, 0.2119, 0.1825]], "relaxed_in": "r²SCAN", "starting_structure": "a calculated one from the Alexandria database", "slab": {"atoms": 80, "thickness_A": 11.6, "surface_cell": {"a": 7.75, "b": 9.79, "gamma": 90.0}}}, "ground_state": {"method": "r²SCAN", "program": "dft", "energy_above_hull_meV_per_atom": 54, "magnetic_order": "ferromagnetic", "kind_of_order_is_decided_in_this_method": false}, "notes_on_the_results": {"notes": ["The crystal has next to no gap, but the slab has one of 0.43 eV, and its Fermi level is taken at the middle of that. So its levels are unreliable, and aren't given as values.", "By its gap, even the slab's middle seems to have lost the crystal's carriers. So the surface energy and stress may depend on the slab's thickness, and needn't be a thick crystal's.", "Relaxing forms new O–O bonds of 1.33 Å.", "It moves O atoms by up to 1.6 Å, so the values are of a face that has rearranged, and may no longer end as it was cut.", "Another cut of this face gives 0.69 J/m², as the mean of its two sides.", "The remaining notes are on the crystal's structure and ground state.", "The magnetic order is undecided, since the lowest states are too close to rank with confidence.", "The ground state's Fermi level lies about 0.2 eV below a gap of about 5.0 eV, with 1 hole between them for every 20 atoms. A functional without exact exchange, or a high symmetry, can spread out a carrier that the real crystal traps."]}, "run_times": {"this_property": ["The learned potential PET-OMat, first guess at the structure, which DFT may not use (20 atoms): 7 s on 4 vCPUs (AMD EPYC).", "The learned potential PET-OMat, screening and relaxations of candidate slabs, 4 runs: from 1.8 min (at most 96 atoms, 1 face) to 15 min (at most 200 atoms, 6 faces) on 16 vCPUs (AMD EPYC), summing to 26 min.", "r²SCAN relaxation in a fixed cell, 5 runs (spin-polarised, cell with vacuum): from 3.4 min (60 atoms, 30 k-points, 7 steps) to 19 min (80 atoms, 20 k-points, 10 steps) on 16 vCPUs (Intel Xeon), summing to 37 min.", "r²SCAN single point, 9 runs (spin-polarised): from 98 s (40 atoms, 81 k-points, cell with vacuum) to 13 min (80 atoms, 42 k-points, cell with vacuum) on 16 vCPUs, summing to 48 min.", "r²SCAN single point with band energies, 2 runs (bands at 17 k-points, spin-polarised, cell with vacuum): 6.2 min (60 atoms, 54 k-points) and 11 min (80 atoms, 42 k-points) on 16 vCPUs (Intel Xeon).", "Together these used 34 vCPU-hours.", "These runs were for 5 cuts of its faces together."]}}